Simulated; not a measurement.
{"formula": "Bi4Ta2O11", "space_group": "P-1", "property": "surface energy and band edges", "of": {"face": "(0 1 0)", "termination": "BiO, with O at 0.50 Å beneath it as cut"}, "method": {"name": "r²SCAN on a slab", "program": "dft"}, "notes": ["The cut breaks 12.2 Bi–O (2.24 to 2.61 Å) and 3.0 Ta–O (1.96 Å) bonds per nm², for the two new faces together.", "The slab is bare and stoichiometric. A learned potential (PET-OMat) chose its cut and starting positions, from which r²SCAN relaxed it.", "The values leave out spin–orbit coupling.", "The remaining notes are on the crystal's structure and ground state.", "With spin–orbit coupling a gap in r²SCAN is usually too narrow, so it needn't be nearer the real one than the gap without."], "caution": "Some of these results are doubtful; see the notes after them.", "values": {"surface_energy_J_per_m2": null, "ionisation_energy_eV": null, "electron_affinity_eV": null}, "structure": {"cell": {"a": 6.613, "b": 7.668, "c": 9.942, "alpha": 79.01, "beta": 89.57, "gamma": 89.87}, "sites": [["Bi", "2i", 0.0679, 0.0488, 0.3169], ["Bi", "2i", 0.1096, 0.5459, 0.3317], ["Bi", "2i", 0.2491, 0.8732, 0.023], ["Bi", "2i", 0.2644, 0.3749, 0.0196], ["Ta", "2i", 0.4105, 0.2024, 0.6906], ["Ta", "2i", 0.4155, 0.703, 0.6865], ["O", "2i", 0.0408, 0.0875, 0.1049], ["O", "2i", 0.0947, 0.6131, 0.118], ["O", "2i", 0.1316, 0.2576, 0.651], ["O", "2i", 0.1315, 0.6565, 0.673], ["O", "2i", 0.2832, 0.2691, 0.2623], ["O", "2i", 0.2862, 0.8542, 0.2629], ["O", "2i", 0.3428, 0.9464, 0.713], ["O", "2i", 0.3884, 0.1754, 0.8947], ["O", "2i", 0.4123, 0.6335, 0.9014], ["O", "2i", 0.4821, 0.4537, 0.685], ["O", "2i", 0.4941, 0.7823, 0.4998]], "relaxed_in": "r²SCAN", "starting_structure": "a calculated one from the Materials Project", "slab": {"atoms": 68, "thickness_A": 15.1, "surface_cell": {"a": 6.61, "b": 9.94, "gamma": 90.4}}}, "ground_state": {"method": "r²SCAN", "program": "dft", "energy_above_hull_meV_per_atom": 0, "magnetic_order": "none"}, "notes_on_the_results": {"notes": ["More than 3.5 Å below the face, neighbouring atoms move 0.6 Å against each other as the slab relaxes, so it may no longer be a piece of this crystal. So its figures are unreliable, and none is given as a value.", "The remaining notes are on the crystal's structure and ground state.", "The ground state's band edges weren't searched for again with spin–orbit coupling, so its gap with that may be too wide.", "Without spin–orbit coupling, a wide gap in r²SCAN of an oxide of Bi is typically within about 10% of the measured edge of absorption."], "on_the_method": {"known_error": "None applies, since it gives no value."}}, "run_times": {"this_property": ["The learned potential PET-OMat, first guess at the structure, which DFT may not use (34 atoms): 13 s on 4 vCPUs (AMD EPYC).", "The learned potential PET-OMat, screening and relaxations of candidate slabs, 4 runs: from 79 s (at most 128 atoms, 1 face) to 9.7 min (at most 128 atoms, 13 faces) on 16 vCPUs, summing to 18 min.", "r²SCAN relaxation in a fixed cell, 6 runs (cell with vacuum): from 40 s (68 atoms, 6 k-points, 10 steps) to 2.8 min (102 atoms, 6 k-points, 10 steps) on 16 vCPUs, summing to 8.6 min.", "r²SCAN relaxation in a fixed cell (68 atoms, 9 k-points, cell with vacuum, 12 steps): 5 s on one H100 GPU.", "r²SCAN single point, 4 runs: from 16 s (34 atoms, 30 k-points) to 69 s (68 atoms, 6 k-points, cell with vacuum) on 4 vCPUs, summing to 3.0 min.", "r²SCAN single point, 8 runs (cell with vacuum): from 17 s (68 atoms, 4 k-points) to 62 s (102 atoms, 12 k-points) on 16 vCPUs, summing to 4.3 min.", "r²SCAN single point (102 atoms, 12 k-points, cell with vacuum): 5 s on one H100 GPU.", "r²SCAN single point with band energies (102 atoms, 6 k-points, bands at 17 k-points, cell with vacuum): 6 s on one H100 GPU.", "r²SCAN single point with band energies, 3 runs: from 10 s (34 atoms, 18 k-points, bands at 1 k-point) to 1.8 min (102 atoms, 12 k-points, bands at 17 k-points, cell with vacuum) on 16 vCPUs, summing to 3.6 min.", "r²SCAN single point with band energies (34 atoms, 18 k-points, bands at 1 k-point): 15 s on 4 vCPUs (AMD EPYC 9R45).", "HSE06 single point with band energies (34 atoms, 18 k-points, bands at 2 k-points): 86 s on 16 vCPUs (Intel Xeon).", "HSE06 single point (68 atoms, 4 k-points, cell with vacuum): 25 min on 32 vCPUs (AMD EPYC).", "HSE06 single point, 2 runs (68 atoms, 4 k-points, cell with vacuum): 82 min to 1.7 h each on 16 vCPUs (AMD EPYC).", "Together these used 72 vCPU-hours and 15 s of an H100.", "These runs were for 4 cuts of its faces together."]}}